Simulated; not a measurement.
{"formula": "LaPd4Zn6", "space_group": "P-6m2", "property": "plasma frequency and Fermi velocity", "method": {"name": "r²SCAN", "program": "The DFT code and BoltzTraP2 26.3.1", "known_error": "In our tests on 28 metals, its plasma frequencies missed the measured ones by 13% in the median and were mostly too high, most of all in the magnets Fe and FeSn, at 1.7 and 2.6 times the measured."}, "notes": ["BoltzTraP2 interpolated the bands from 629 irreducible k-points. The sums over the Fermi surface are at 300 K, without spin–orbit coupling. The plasma frequency is Drude's, unscreened. All electrons are taken to have one mean free path λ, which isn't calculated. Correlations that make electrons heavier are left out."], "values": {"plasma_frequency_eV": 4.49, "rms_fermi_velocity_1e5_m_per_s": 6.21, "resistivity_times_mean_free_path_1e-16_ohm_m2": 16.1, "lowest_plasma_frequency_eV": 3.61, "highest_plasma_frequency_eV": 5.86, "resistivity_times_mean_free_path_along_best_axis_1e-16_ohm_m2": 10.0, "resistivity_times_mean_free_path_along_worst_axis_1e-16_ohm_m2": 23.0}, "structure": {"cell": {"a": 7.227, "c": 4.095}, "sites": [["La", "1a", 0, 0, 0], ["Pd", "1c", "1/3", "2/3", 0], ["Pd", "3k", 0.7986, 0.2014, 0.5], ["Zn", "3j", 0.5373, 0.4627, 0], ["Zn", "3k", 0.2055, 0.7945, 0.5]], "relaxed_in": "r²SCAN", "starting_structure": "a calculated one from the Alexandria database"}, "ground_state": {"method": "r²SCAN", "program": "dft", "energy_above_hull_meV_per_atom": 82, "magnetic_order": "none"}, "notes_on_the_results": {"notes": ["The plasma frequency is 3.61 eV in the ab plane and 5.86 along c, with a root mean square of 4.49. On their own k-mesh, these sums have 0.34 states per eV and atom at the Fermi level.", "The resistivity times λ is 23.0 × 10⁻¹⁶ Ω m² in the ab plane and 10.0 along c, with a harmonic mean of 16.1."]}, "run_times": {"this_property": ["r²SCAN single point with band energies (11 atoms, 360 k-points, bands at 48 k-points): 38 s on 4 vCPUs (Intel Xeon).", "r²SCAN single point with band energies, 6 runs (11 atoms, 360 k-points): from 16 s (bands at 108 k-points) to 74 s (bands at 629 k-points) on 16 vCPUs, summing to 4.2 min.", "BoltzTraP2, band interpolation and Boltzmann transport, 4 runs (11 atoms, 9 bands): from 6 s (48 irreducible k-points) to 10 s (252 irreducible k-points) on 4 vCPUs (AMD EPYC), summing to 33 s.", "Together these used 72 vCPU-minutes."]}}